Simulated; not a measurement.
{"formula": "Ti3FeCo2", "space_group": "P-3m1", "property": "relaxed structure and formation energy", "method": {"name": "r²SCAN", "program": "dft", "known_error": "On magnetic metals in our tests, it missed measured formation enthalpies by 0.08 eV per atom and volumes by 2% on average. Its competing phases and elements may have used any of our builds. Put on one zero, their energies agreed within 0.13 meV per atom in nine of ten, but about one magnetic run in fifty ended in another state."}, "notes": ["A learned potential took the relaxation's first steps, and DFT finished it. No distortion of lower symmetry was looked for, except any that an order of spins or orbitals brings, so the crystal may be unstable against one.", "The hull is built from a list of measured and predicted phases of these elements, in the same method. Most of those were relaxed by a learned potential and then loosely by DFT, which in a few left the potential's cell as it was.", "In our tests the cohesive energies of 22 transition metals missed by 0.4 eV per atom on average, and a compound carries its elements' errors in proportion.", "The states at the Fermi level are averaged over about 0.1 eV.", "A label such as Ti1 counts that element's sites, in the structure's order.", "The formation energy is relative to ω-Ti (lower in r²SCAN than its usual form), ferromagnetic bcc Fe and ferromagnetic fcc Co (lower in r²SCAN than its usual form).", "Our list of phases has no other structure of this formula, so none was compared.", "r²SCAN puts the magnetic metals Cr, Fe and Co too low in energy beside many of their compounds, so one that has been made can seem unstable, most of all where that element is among its competing phases. In our tests, the formation energies of CoSb, Co₂P, Zr₂Co, HfCo₂, FeGe, FeSi and Cr₃Si lay about 0.1 to 0.2 eV per atom above measured ones, but those of Pt's alloys with Cr or Fe (CrPt₃, FePt, FePt₃ and Fe₃Pt) lay about as far below.", "r²SCAN can give a metal moments that are too large, or that the real one lacks, and can choose the wrong order."], "values": {"formation_energy_eV_per_atom": -0.355, "energy_above_hull_meV_per_atom": 0, "cohesive_energy_eV_per_atom": 5.05, "band_gap_eV": 0.0, "states_at_fermi_level_per_eV_per_atom": 0.48, "unenhanced_sommerfeld_coefficient_mJ_per_K2_per_mol_of_atoms": 1.13, "density_g_per_cm3": 6.62, "volume_Å3_per_atom": 13.27, "magnetic_order": "ferrimagnetic", "kind_of_order_is_decided_in_this_method": true, "net_moment_μB_per_formula_unit": 1.82, "dimensions_of_bonding": 3, "is_polar": false, "nearest_neighbours_Å": {"Ti–Co": 2.56, "Ti–Fe": 2.56}, "neighbours": {"Ti1": "5 Co (1 at 2.56, 3 at 2.60 and 1 at 2.61 Å), 3 Fe at 2.57 Å and 6 Ti (3 at 2.97 and 3 at 2.98 Å)", "Ti2": "4 Co (3 at 2.58 and 1 at 2.60 Å), 4 Fe at 2.59 Å and 6 Ti (3 at 2.97 and 3 at 2.98 Å)", "Ti3": "1 Fe at 2.56 Å, 7 Co (3 at 2.57 and 4 at 2.59 Å) and 6 Ti (3 at 2.98 and 3 at 3.01 Å)", "Fe": "8 Ti (1 at 2.56, 3 at 2.57 and 4 at 2.59 Å) and 6 Co at 2.99 Å", "Co1": "8 Ti (2 at 2.56 and 6 at 2.58 Å) and 6 Fe at 2.99 Å", "Co2": "8 Ti (6 at 2.59 and 2 at 2.61 Å) and 6 Co at 2.98 Å", "Co3": "8 Ti (3 at 2.57, 1 at 2.59 and 4 at 2.60 Å), 3 Co at 2.98 Å and 3 Fe at 2.99 Å"}, "lowest_mixture_of_other_formulas": [{"formula": "Ti4FeCo3", "space_group": "P4/mmm", "share_of_atoms": 0.667, "formation_energy_eV_per_atom": -0.369, "structure_is_from": "Alexandria"}, {"formula": "Ti2FeCo", "space_group": "Fm-3m", "share_of_atoms": 0.333, "formation_energy_eV_per_atom": -0.324, "structure_is_from": "the Materials Project"}], "energy_above_that_mixture_meV_per_atom": -1}, "structure": {"cell": {"a": 4.218, "c": 10.336}, "sites": [["Ti", "2c", 0, 0, 0.2479], ["Ti", "2d", "1/3", "2/3", 0.0832], ["Ti", "2d", "1/3", "2/3", 0.5855], ["Fe", "2d", "1/3", "2/3", 0.8329], ["Co", "1a", 0, 0, 0], ["Co", "1b", 0, 0, 0.5], ["Co", "2d", "1/3", "2/3", 0.3347]], "relaxed_in": "r²SCAN", "before_relaxation": {"source": "a calculated one from the Alexandria database", "space_group": "P-3m1", "cell": {"a": 4.205, "c": 10.293}, "sites": [["Ti", "2c", 0, 0, 0.2481], ["Ti", "2d", "1/3", "2/3", 0.0831], ["Ti", "2d", "1/3", "2/3", 0.5853], ["Fe", "2d", "1/3", "2/3", 0.8334], ["Co", "1a", 0, 0, 0], ["Co", "1b", 0, 0, 0.5], ["Co", "2d", "1/3", "2/3", 0.3332]]}}, "notes_on_the_results": {"notes": ["The relaxed crystal is itself among the listed phases, one from Alexandria."]}, "run_times": {"relaxation_and_ground_state": ["The learned potential PET-OMat, first guess at the structure, which DFT may not use (12 atoms): 8 s on 4 vCPUs (AMD EPYC).", "r²SCAN single point, 2 runs (12 atoms, spin-polarised): 29 s (72 k-points) and 42 s (243 k-points, light settings) on 4 vCPUs (AMD EPYC).", "r²SCAN single point, 2 runs (12 atoms, 400 k-points, spin-polarised, light settings): 26 to 30 s each on 16 vCPUs.", "r²SCAN relaxation, 2 runs (spin-polarised): 17 s (12 atoms, 243 k-points, 5 steps) and 41 s (24 atoms, 120 k-points, 6 steps) on 16 vCPUs (AMD EPYC).", "r²SCAN single point, 6 runs (12 atoms, light settings): from 14 s (400 k-points) to 42 s (243 k-points, spin-polarised) on 4 vCPUs (AMD EPYC), summing to 2.5 min.", "r²SCAN single point, 65 runs (spin-polarised): from 7 s (12 atoms, 400 k-points, light settings) to 68 s (24 atoms, 200 k-points, light settings) on 16 vCPUs, summing to 28 min.", "r²SCAN single point with band energies (12 atoms, 576 k-points, bands at 192 k-points, spin-polarised): 26 s on 16 vCPUs (AMD EPYC).", "Together these used 8.3 vCPU-hours."]}}